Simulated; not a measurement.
{"formula": "Sb2Se3", "space_group": "Fdd2", "property": "spontaneous polarisation and its reversal", "method": {"name": "r²SCAN+rVV10, with a search for a non-polar structure from which the Berry phase could be followed, at 0 K", "program": "The DFT code, with our own scripts for that search", "known_error": "In our tests on eight crystals a second program repeated the reference's energy within about 4 meV per atom, but those references all had sound paths to their crystals, and lay less than 200 meV per atom above them."}, "notes": ["The reference was relaxed with its symmetry held, and is given with its own axes, origin and order of sites.", "The search went on to far references, which take a large shear, or a shift of over 1.2 Å for some atom or 0.56 Å as a root mean square.", "Of four far references that were found, DFT was given only the two that a learned potential, PET-OMat, chose after relaxing each itself. No value here is the potential's.", "The values leave out spin–orbit coupling.", "The remaining notes are on the crystal's structure and ground state.", "The ground state's two gaps alone don't show whether spin–orbit coupling has inverted the bands.", "With spin–orbit coupling a gap in r²SCAN+rVV10 is usually too narrow, unless the bands are inverted, so it needn't be nearer the real one than the gap without."], "caution": "Some of these results are doubtful; see the notes after them.", "structure": {"cell": {"a": 12.58, "b": 13.102, "c": 6.902}, "sites": [["Sb", "16b", 0.1213, 0.1967, 0], ["Se", "8a", 0, 0, 0.0743], ["Se", "16b", 0.0502, 0.1352, 0.6148]], "relaxed_in": "r²SCAN+rVV10", "starting_structure": "a calculated one from the Alexandria database"}, "values": {"spontaneous_polarisation_μC_per_cm2": null, "switching_barrier_upper_bound_meV_per_atom": null, "polar_well_depth_upper_bound_meV_per_atom": null, "ideal_switching_field_upper_bound_MV_per_cm": null, "reference_energy_above_the_crystal_meV_per_atom": 92.9, "reference_structure": {"space_group": "C2/c", "cell": {"a": 6.149, "b": 13.164, "c": 7.244, "beta": 114.16}, "sites": [["Sb", "4a", 0, 0, 0], ["Sb", "4e", 0, 0.2637, 0.25], ["Se", "4e", 0, 0.8391, 0.25], ["Se", "8f", 0.185, 0.3918, 0.6277]]}}, "ground_state": {"method": "r²SCAN+rVV10", "program": "dft", "energy_above_hull_meV_per_atom": 107, "magnetic_order": "none"}, "notes_on_the_results": {"notes": ["No polarisation or barrier is given. The reference is a non-polar structure halfway to the reversed crystal, but it has no gap, or one under 0.15 eV, in r²SCAN+rVV10 (whose gaps are usually too narrow). Each atom is taken straight to a nearby place of its kind in the reversed copy, so routes on which a group turns far, and most on which layers slide, aren't tried.", "With no path to it, a reference this high says little of how firmly the crystal is polar, and no depth is given for the polar well.", "A far one, in space group C2/c, lies 40.8 meV per atom below the crystal. It gives no polarisation, since it has no gap, or one under 0.15 eV, in r²SCAN+rVV10 (whose gaps are usually too narrow).", "A far reference lies below the crystal, so the crystal is at best metastable.", "The remaining notes are on the crystal's structure and ground state.", "The crystal lies 107 meV per atom above another structure of this formula, a measured one (COD 1537807) in space group Pnma, whose strongest bonds, judged by their lengths, form chains.", "In r²SCAN+rVV10, a gap as narrow as this crystal's is often half the real one, or less."]}, "run_times": {"this_property": ["r²SCAN+rVV10 relaxation, 7 runs (10 atoms): from 14 s (80 k-points, 8 steps) to 29 s (180 k-points, 7 steps) on 16 vCPUs (AMD EPYC), summing to 2.5 min.", "r²SCAN+rVV10 single point, 2 runs (10 atoms): 18 s (420 k-points) and 22 s (288 k-points) on 16 vCPUs (AMD EPYC).", "The learned potential PET-OMat, screening of polarisation-switching paths (10 atoms, 4 paths): 18 s on 4 vCPUs (Intel Xeon).", "r²SCAN+rVV10 single point with band energies, 3 runs (10 atoms, 180 k-points): from 10 s (bands at 37 k-points) to 23 s (bands at 231 k-points) on 16 vCPUs (AMD EPYC), summing to 44 s.", "Together these used 64 vCPU-minutes."]}}